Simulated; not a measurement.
{"formula": "SmBiW2O9", "space_group": "Pnma", "property": "relaxed structure and ground state", "method": {"name": "r²SCAN+rVV10", "program": "our DFT code", "spin_orbit_shift_from": {"band gap": "r²SCAN+SOC in VASP", "formation energy": "r²SCAN+SOC in VASP"}, "in_general": "The crystal is relaxed with density functional theory in our DFT code, a plane-wave PAW code, using r²SCAN+rVV10, with spin. That is r²SCAN, a meta-GGA functional, with the nonlocal rVV10 term for dispersion forces. DFT starts from a learned potential's guess (PET-MAD or PET-OMat) where that lies near the starting structure, and from the starting structure too where the guess goes far. A few collinear magnetic orders are tried wherever a moment survives, and the relaxation keeps the starting symmetry unless such an order lowers it. All this is at 0 K, for perfectly ordered crystals, without zero-point energy, spin–orbit coupling or a Hubbard U.", "caveats": ["Sm's empty 4f level may really lie below the conduction band, and narrow the gap.", "Holding 4f in the core leaves false steps in formation energy. Beyond La's own error against measurement, our sesquioxides in plain r²SCAN are bound too weakly by 0.4 eV for each Pr, 0.25 for Nd and 0.1 for Sm, and too strongly by up to 0.1 for Tb to Er and 0.2 for Tm.", "The steps are smaller in alloys. The energy above competing phases mostly cancels these steps. A frozen 4f shell overstates the lanthanides' contraction. In our r²SCAN tests against measured cells, insulators' volumes were typically 2% too large with Pr or Nd and 1 to 2% too small with Dy to Tm, against 0.5% too large with Y, La or Lu.", "Our PAW files hold the 4f electrons of Sm in the core, as those of a trivalent ion, so its 4f moments and levels are left out unless a method treats that shell by name."]}, "notes": ["Sm is calculated as trivalent, with its 4f electrons held in the core, so their moment and levels are left out. Its PAW file is pslibrary's, regenerated by Quantum ESPRESSO 7.5's atomic code with an added f projector that was set by agreement with VASP.", "Holding 4f in the core leaves false steps in formation energy. Beyond La's own error against measurement, our sesquioxides in plain r²SCAN are bound too weakly by 0.4 eV for each Pr, 0.25 for Nd and 0.1 for Sm, and too strongly by up to 0.1 for Tb to Er and 0.2 for Tm. Gd's and Lu's, with 4f in the valence, are 0.15 and 0.2 too weak on that scale. The steps are smaller in alloys. The energy above competing phases mostly cancels these steps. A frozen 4f shell overstates the lanthanides' contraction. In our r²SCAN tests against measured cells, insulators' volumes were typically 2% too large with Pr or Nd and 1 to 2% too small with Dy to Tm, against 0.5% too large with Y, La or Lu. Sm's empty 4f level may really lie below the conduction band, and narrow the gap."], "values": {"volume_Å3_per_atom": 13.97, "density_g_per_cm3": 7.96, "formation_energy_eV_per_atom": -2.539, "band_gap_eV": 3.43, "least_direct_gap_eV": 3.64, "formation_energy_with_spin_orbit_eV_per_atom": -2.491, "band_gap_with_spin_orbit_eV": 3.38, "magnetic_order_without_4f_moments": "none"}, "structure": {"cell": {"a": 32.282, "b": 5.644, "c": 3.987}, "sites": [["Sm", "4c", 0.1667, 0.25, 0.2339], ["Bi", "4c", 0.028, 0.25, 0.7998], ["W", "4c", 0.2939, 0.25, 0.298], ["W", "4c", 0.4224, 0.25, 0.7981], ["O", "4c", 0.2399, 0.25, 0.2242], ["O", "4c", 0.2979, 0.25, 0.7444], ["O", "4c", 0.4282, 0.25, 0.245], ["O", "8d", 0.028, 0.5215, 0.2368], ["O", "8d", 0.1111, 0.5028, 0.2351], ["O", "8d", 0.1784, 0.0239, 0.73]], "relaxed_in": "r²SCAN+rVV10", "starting_structure": "a measured one from the Crystallography Open Database", "before_relaxation": {"space_group": "Pnma", "cell": {"a": 32.38, "b": 5.664, "c": 3.996}, "sites": [["Sm", "4c", 0.1665, 0.25, 0.236], ["Bi", "4c", 0.0275, 0.25, 0.7956], ["W", "4c", 0.294, 0.25, 0.3001], ["W", "4c", 0.4223, 0.25, 0.7982], ["O", "4c", 0.241, 0.25, 0.225], ["O", "4c", 0.2981, 0.25, 0.74], ["O", "4c", 0.4281, 0.25, 0.238], ["O", "8d", 0.028, 0.5203, 0.2371], ["O", "8d", 0.111, 0.5039, 0.24], ["O", "8d", 0.1787, 0.024, 0.733]]}}, "measured": ["Measured at an unlisted temperature: a = 32.380 Å, b = 5.664 Å and c = 3.996 Å (Li et al., Dalton Transactions, 2011; COD 7016237). The relaxed volume is 0.9% smaller. In the measured cell, the relaxed fractional coordinates put every atom within 0.04 Å of its measured place."], "notes_on_the_results": {"notes": ["Relaxed SmBiW₂O₉: space group Pnma, 52 atoms in the primitive cell, 13.97 Å³ per atom, 7.96 g/cm³", "Neighbours: Sm has 7 O at 2.29 to 2.41 Å [2 more O at 3.04 Å]. Bi has 6 O (2 at 2.22, 2 at 2.32 and 2 at 2.72 Å) [2 more O at 3.16 Å]. W1 has 5 O (4 at 1.77 to 1.81 and 1 at 2.21 Å) [WO₅ trigonal bipyramid]. W2 has 6 O (3 at 1.78 to 1.79 and 3 at 2.07 to 2.21 Å) [WO₆ octahedron, uneven bonds, angles 77 to 103°]. O1 and O5 have 1 W at 1.77 to 1.78 Å and 1 Sm at 2.29 to 2.36 Å. O2 and O3 have 2 W (1 at 1.78 to 1.79 and 1 at 2.21 Å) (169 to 173° apart). O4 has 1 W at 2.07 Å and 3 Bi (1 at 2.22, 1 at 2.32 and 1 at 2.72 Å). O6 has 1 W at 1.81 Å and 2 Sm at 2.38 and 2.41 Å. The shortest Bi–W distance is 3.43 Å, Sm–W 3.55 Å, Bi–Bi 3.71 Å, Sm–Sm 3.99 Å and W–W 3.99 Å.", "DFT ends in this structure both from the starting structure and from a learned potential's guess.", "Formation energy: −2.539 eV per atom, from rhombohedral Sm (space group R-3m), rhombohedral Bi (space group R-3m), bcc W (space group Im-3m) and O₂ molecules.", "Magnetism: no moments survive from a start with parallel spins. Sm's 4f moment is left out, since its 4f electrons are held in the core.", "Band gap (r²SCAN+rVV10): 3.43 eV, indirect, from a point near k = (0, 0.38, 0.49) to Γ. The least direct gap is 3.64 eV, at a point near k = (0, 0.21, 0). Here k is in the reciprocal axes of the conventional cell.", "Band gap in VASP's r²SCAN, with spin–orbit coupling: 3.38 eV, against 3.43 eV without it. The same change would take the gap in our DFT code's r²SCAN+rVV10 to 3.38 eV, and its least direct gap to 3.50.", "In VASP's r²SCAN the coupling raises the formation energy by 0.048 eV per atom, which would take the value in our DFT code's r²SCAN+rVV10 to −2.491."]}, "run_times": {"this_calculation": ["The learned potential PET-OMat, first guess at the structure, which DFT may not use (52 atoms): 18 s on 4 vCPUs (AMD EPYC).", "Our DFT code, r²SCAN+rVV10 single point, 3 runs (52 atoms): from 25 s to 36 s (both of those: 20 k-points, spin-polarised) on 16 vCPUs, summing to 95 s.", "Our DFT code, r²SCAN+rVV10 relaxation, 2 runs (52 atoms): 38 s (20 k-points, 8 steps) and 40 s (18 k-points, 7 steps) on 16 vCPUs (AMD EPYC).", "Our DFT code, r²SCAN+rVV10 single point with band energies, 3 runs (52 atoms, 20 k-points): from 24 s (bands at 24 k-points) to 1.7 min (bands at 33 k-points) on 16 vCPUs, summing to 2.7 min."]}}